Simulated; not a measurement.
{"formula": "YAg2InO4", "space_group": "P-3m1", "property": "band gap under pressure", "method": {"name": "r²SCAN, from cells of slightly less and more volume with the shape and atoms relaxed, at 0 K", "program": "dft", "known_error": "In our tests of r²SCAN on nine mostly stiff crystals without moments, the gap's dE/d ln V was on average 1.0 eV from the measured one and its dE/dP 7 meV per GPa, though a soft crystal's error per GPa can be many times that."}, "notes": ["The remaining notes are on the crystal's structure and ground state.", "r²SCAN puts Cu's and Ag's filled d levels too high, so such a compound's gap is typically 0.8 to 1.5 eV too narrow, and can close."], "values": {"gap_slope_with_pressure_meV_per_GPa": 24.0, "gap_slope_with_log_volume_eV": -2.78, "least_direct_gap_slope_with_log_volume_eV": -4.76, "hydrostatic_bulk_modulus_GPa": 116}, "structure": {"cell": {"a": 3.399, "c": 12.514}, "sites": [["Ag", "2d", "1/3", "2/3", 0.2523], ["Y", "1a", 0, 0, 0], ["In", "1b", 0, 0, 0.5], ["O", "2d", "1/3", "2/3", 0.0874], ["O", "2d", "1/3", "2/3", 0.4185]], "relaxed_in": "r²SCAN", "starting_structure": "a calculated one from the Open Quantum Materials Database"}, "ground_state": {"method": "r²SCAN", "program": "dft", "energy_above_hull_meV_per_atom": 20, "band_gap_eV": 1.17, "magnetic_order": "none"}, "notes_on_the_results": {"notes": ["With 2% less and more volume (steps of 0.02 in ln V), and the shape and atoms relaxed, the pressure changes by +2.42 and −2.22 GPa, which is a bulk modulus of 116 GPa. Each 1% of volume changes a by 0.42% and c by 0.16%.", "The r²SCAN gap changes by +55 meV when squeezed and by −56 meV when stretched, so dE/d ln V is −2.78 eV and dE/dP is 24.0 meV per GPa.", "The least direct gap changes by +95 meV when squeezed and by −95 meV when stretched, so its dE/d ln V is −4.76 eV and its dE/dP is 41.0 meV per GPa."]}, "run_times": {"this_property": ["r²SCAN relaxation in a fixed cell, 5 runs (8 atoms, 363 k-points): from 6 s (1 step) to 10 s (3 steps) on 16 vCPUs (AMD EPYC), summing to 38 s.", "r²SCAN single point with band energies, 3 runs (8 atoms, 98 k-points, bands at 52 k-points): 10 s each on 4 vCPUs (AMD EPYC), summing to 30 s.", "Together these used 12 vCPU-minutes."]}}